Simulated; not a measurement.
{"formula": "LaRhIrGe2", "space_group": "I-4m2", "property": "electric field gradients and quadrupole couplings", "method": {"name": "r²SCAN", "program": "dft", "known_error": "These runs use's own PAW data, which differ from the ground state's."}, "notes": ["The gradients are for atoms at rest. Vzz is the tensor's principal value of largest size. A coupling is the size of eQVzz/h, for the isotope's tabulated quadrupole moment Q (Stone, IAEA, INDC(NDS)-0833, 2021).", "Spin–orbit coupling is left out, which can move the gradients at and beside Ir. In our tests it moved some heavy elements' by next to nothing, and Bi's in Bi₂Se₃ by over half."], "caution": "Some of these results are doubtful; see the notes after them.", "structure": {"cell": {"a": 4.189, "c": 10.66}, "sites": [["La", "2a", 0, 0, 0], ["Rh", "2c", 0, 0.5, 0.25], ["Ir", "2d", 0, 0.5, 0.75], ["Ge", "4e", 0, 0, 0.3721]], "relaxed_in": "r²SCAN", "starting_structure": "a calculated one from the Alexandria database"}, "values": {"sites": {"La": {"Vzz_1e21_V_per_m2": -6.95, "asymmetry": 0.0, "isotope": "139La", "quadrupole_coupling_size_MHz": 34.6, "highest_NQR_line_MHz": 7.42}, "Rh": {"Vzz_1e21_V_per_m2": -4.08, "asymmetry": 0.0}, "Ir": {"Vzz_1e21_V_per_m2": -6.88, "asymmetry": 0.0, "Vzz_axis": "along c", "isotope": "191Ir", "quadrupole_coupling_size_MHz": 136, "highest_NQR_line_MHz": 67.9}, "Ge": {"Vzz_1e21_V_per_m2": 5.83, "asymmetry": 0.23, "isotope": "73Ge", "quadrupole_coupling_size_MHz": 27.6, "highest_NQR_line_MHz": 4.58}}}, "ground_state": {"method": "r²SCAN", "program": "dft", "energy_above_hull_meV_per_atom": 2, "magnetic_order": "none"}, "notes_on_the_results": {"notes": ["By Löwdin's projections in the DFT code, Ir's d orbitals hold 8.05 electrons, and dxy + dx²−y² − (dxz + dyz)/2 − dz² is −0.11, with z along the axis of Vzz. These counts move charge from anions to cations, so they compare only between sites with like neighbours, and to about 0.03 electron. A positive imbalance makes Vzz more positive, but uneven p orbitals, which aren't counted, often outweigh it.", "The gradient at Ir is less sure than the known error says.", "At La, Rh and Ge, a coarser mesh of k-points may change the gradient by up to a quarter, or by 0.04 × 10²¹ V/m² where it is small."]}, "run_times": {"this_property": ["r²SCAN single point with electric field gradients (5 atoms, 4,608 k-points): 3.3 min on 4 vCPUs (Intel Xeon).", "r²SCAN single point with electric field gradients on a coarser k-mesh as a check (5 atoms, 1,944 k-points): 35 s on 4 vCPUs (Intel Xeon).", "r²SCAN single point (5 atoms, 972 k-points): 23 s on 4 vCPUs (AMD EPYC).", "Together these used 17 vCPU-minutes."]}}